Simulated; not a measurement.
{"formula": "CaPS4", "space_group": "P-1", "property": "electric field gradients and quadrupole couplings", "method": {"name": "r²SCAN+rVV10", "program": "dft", "known_error": "In our tests on 74 crystals, 83 quadrupole couplings of various elements lay typically 10% from the measured ones, and within 25% four times in five, though small ones can be far off."}, "notes": ["The gradients are for atoms at rest. Vzz is the tensor's principal value of largest size. A coupling is the size of eQVzz/h, for the isotope's tabulated quadrupole moment Q (Stone, IAEA, INDC(NDS)-0833, 2021). A site's number counts its element's sites in the structure's order.", "The remaining notes are on the crystal's structure and ground state.", "The gap in r²SCAN+rVV10 is typically 20 to 30% too narrow, by our tests."], "caution": "Some of these results are doubtful; see the notes after them.", "structure": {"cell": {"a": 6.355, "b": 6.76, "c": 7.559, "alpha": 95.67, "beta": 90.94, "gamma": 112.09}, "sites": [["Ca", "2i", 0.017, 0.2413, 0.3441], ["P", "2i", 0.1547, 0.824, 0.2344], ["S", "2i", 0.1424, 0.6367, 0.9807], ["S", "2i", 0.166, 0.2133, 0.7016], ["S", "2i", 0.2917, 0.6925, 0.4119], ["S", "2i", 0.3504, 0.1186, 0.1847]], "relaxed_in": "r²SCAN+rVV10", "starting_structure": "a calculated one from the Alexandria database"}, "values": {"sites": {"Ca": {"Vzz_1e21_V_per_m2": 1.7, "asymmetry": 0.84, "isotope": "43Ca", "quadrupole_coupling_size_MHz": 1.68, "highest_NQR_line_MHz": 0.332}, "P": {"Vzz_1e21_V_per_m2": 4.98, "asymmetry": 0.38}, "S1": {"Vzz_1e21_V_per_m2": -25.4, "asymmetry": 0.77, "Vzz_axis": "at 88° to its shortest bond (to S)", "isotope": "33S", "quadrupole_coupling_size_MHz": 42.6, "highest_NQR_line_MHz": 23.3}, "S2": {"Vzz_1e21_V_per_m2": 18.4, "asymmetry": 0.16, "Vzz_axis": "towards a neighbouring P", "isotope": "33S", "quadrupole_coupling_size_MHz": 30.9, "highest_NQR_line_MHz": 15.5}, "S3": {"Vzz_1e21_V_per_m2": 18.5, "asymmetry": 0.15, "Vzz_axis": "towards a neighbouring P", "isotope": "33S", "quadrupole_coupling_size_MHz": 31.0, "highest_NQR_line_MHz": 15.6}, "S4": {"Vzz_1e21_V_per_m2": 18.6, "asymmetry": 0.18, "Vzz_axis": "towards a neighbouring P", "isotope": "33S", "quadrupole_coupling_size_MHz": 31.3, "highest_NQR_line_MHz": 15.7}}}, "ground_state": {"method": "r²SCAN+rVV10", "program": "dft", "energy_above_hull_meV_per_atom": 85, "magnetic_order": "none"}, "notes_on_the_results": {"notes": ["By Löwdin's projections, S1's p orbital along the axis of Vzz holds 1.85 electrons, and the two across it 1.21 each on average; S3's p orbital along the axis of Vzz holds 1.19 electrons, and the two across it 1.73 each on average; S4's p orbital along the axis of Vzz holds 1.16 electrons, and the two across it 1.72 each on average. These counts move charge from anions to cations, so they compare only between sites with like neighbours, and to about 0.03 electron. In our tests such counts followed large changes of a gradient, but not always those of about 10%.", "Where the asymmetry is near 1, Vzz's sign and axis say little.", "The remaining notes are on the crystal's structure and ground state.", "The crystal's relaxation moved far from the starting structure."]}, "run_times": {"this_property": ["r²SCAN+rVV10 single point with electric field gradients (12 atoms, 144 k-points): 8 s on 16 vCPUs (AMD EPYC).", "r²SCAN+rVV10 single point (12 atoms, 144 k-points): 15 s on 16 vCPUs (AMD EPYC).", "Together these used 6.1 vCPU-minutes."]}}